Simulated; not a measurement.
{"formula": "Ca2ScRh7As3", "space_group": "I-4m2", "property": "electric field gradients and quadrupole couplings", "method": {"name": "r²SCAN", "program": "dft", "known_error": "In our tests on 74 crystals, 83 quadrupole couplings of various elements lay typically 10% from the measured ones, and within 25% four times in five, though small ones can be far off."}, "notes": ["The gradients are for atoms at rest. Vzz is the tensor's principal value of largest size. A coupling is the size of eQVzz/h, for the isotope's tabulated quadrupole moment Q (Stone, IAEA, INDC(NDS)-0833, 2021). A site's number counts its element's sites in the structure's order."], "caution": "Some of these results are doubtful; see the notes after them.", "values": {"sites": {"Ca": {"Vzz_1e21_V_per_m2": -0.53, "asymmetry": 0.04, "isotope": "43Ca", "quadrupole_coupling_size_MHz": 0.527, "highest_NQR_line_MHz": 0.113}, "Sc": {"Vzz_1e21_V_per_m2": null}, "Rh1": {"Vzz_1e21_V_per_m2": -4.19, "asymmetry": 0.0}, "Rh2": {"Vzz_1e21_V_per_m2": -5.01, "asymmetry": 0.54}, "Rh3": {"Vzz_1e21_V_per_m2": -0.74, "asymmetry": 0.3}, "Rh4": {"Vzz_1e21_V_per_m2": -1.08, "asymmetry": 0.01}, "As1": {"Vzz_1e21_V_per_m2": 1.13, "asymmetry": 0.0, "Vzz_axis": "along c", "isotope": "75As", "quadrupole_coupling_size_MHz": 8.46, "highest_NQR_line_MHz": 4.23}, "As2": {"Vzz_1e21_V_per_m2": -1.55, "asymmetry": 0.84, "Vzz_axis": "along c (towards a neighbouring Rh)", "isotope": "75As", "quadrupole_coupling_size_MHz": 11.6, "highest_NQR_line_MHz": 6.46}}}, "structure": {"cell": {"a": 4.058, "c": 27.305}, "sites": [["Ca", "4e", 0, 0, 0.1603], ["Sc", "2a", 0, 0, 0], ["Rh", "2b", 0, 0, 0.5], ["Rh", "4e", 0, 0, 0.2915], ["Rh", "4f", 0, 0.5, 0.0696], ["Rh", "4f", 0, 0.5, 0.5692], ["As", "2c", 0, 0.5, 0.25], ["As", "4e", 0, 0, 0.3806]], "relaxed_in": "r²SCAN", "starting_structure": "a calculated one, made by putting other elements into a structure from the Materials Project or the Crystallography Open Database and relaxing it with the learned potential PET-OMat"}, "ground_state": {"method": "r²SCAN", "program": "dft", "energy_above_hull_meV_per_atom": 35, "magnetic_order": "none"}, "notes_on_the_results": {"notes": ["In 10²¹ V/m², Vzz comes out as −0.04 (asymmetry 0.00) at Sc. That isn't given as a value, since it changes much with the k-points.", "By Löwdin's projections, As1's p orbital along the axis of Vzz holds 1.21 electrons, and the two across it 1.16 each on average; As2's p orbital along the axis of Vzz holds 1.22 electrons, and the two across it 1.22 each on average. These counts move charge from anions to cations, so they compare only between sites with like neighbours, and to about 0.03 electron. In our tests an imbalance of under 0.2 electron followed the gradient poorly.", "At Ca, Rh1, Rh2, Rh3 and Rh4, a coarser mesh of k-points may change the gradient by up to a quarter, or by 0.04 × 10²¹ V/m² where it is small.", "Where the asymmetry is near 1, Vzz's sign and axis say little."]}, "run_times": {"this_property": ["r²SCAN single point with electric field gradients (13 atoms, 1,024 k-points): 45 s on 16 vCPUs (Intel Xeon).", "r²SCAN single point with electric field gradients (13 atoms, 400 k-points): 48 s on 4 vCPUs (AMD EPYC).", "r²SCAN single point (13 atoms, 400 k-points): 75 s on 4 vCPUs (AMD EPYC).", "Together these used 20 vCPU-minutes."]}}